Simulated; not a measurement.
{"formula": "K2MnV2O7", "space_group": "P-42_1m", "property": "Bader charges", "method": {"name": "r²SCAN+U (U = 1.7 eV on Mn and 1 eV on V), with Bader's analysis of the density", "program": "our DFT code", "known_error": "In our tests on over 100 crystals, our DFT code's and VASP's mean charges of an element differed by 0.01 e in the median, and by about 0.3 e at most, in perchlorates, where our DFT code's match a calculation with all the electrons."}, "notes": ["Sites are numbered by element in the order of the structure's list, and are given only where an element's atoms differ by 0.05 e or more.", "A Bader charge is not an oxidation state: in a salt it's usually smaller, and in an alloy it also counts how the atoms share the space.", "Our own script averages the atoms' charges, and gives any maximum of the density on a bond between two like atoms of a non-metal or metalloid to those atoms.", "The remaining notes are on the crystal's structure and ground state.", "In our tests on oxides of divalent Mn or Ni, the gap in r²SCAN with a U was mostly too narrow, by up to 1.8 eV.", "r²SCAN+U can choose the wrong magnetic order, or give one to a crystal that really has none."], "structure": {"cell": {"a": 8.607, "c": 5.527}, "sites": [["K", "4e", 0.1612, 0.6612, 0.4904], ["Mn", "2a", 0, 0, 0], ["V", "4e", 0.3597, 0.8597, 0.0566], ["O", "2c", 0, 0.5, 0.8401], ["O", "4e", 0.3549, 0.8549, 0.7582], ["O", "8f", 0.0877, 0.1852, 0.8215]], "relaxed_in": "r²SCAN+U (U = 1.7 eV on Mn and 1 eV on V)", "starting_structure": "a calculated one from the Materials Project"}, "values": {"mean_charges_e": {"K": 0.88, "Mn": 1.56, "V": 2.26, "O": -1.12}, "charges_of_unlike_sites_e": {"O1": -1.18, "O2": -1.03, "O3": -1.15}, "mean_basin_volumes_Å3": {"K": 20.2, "Mn": 12.8, "V": 7.7, "O": 18.8}}, "ground_state": {"method": "r²SCAN+U", "program": "our DFT code", "energy_above_hull_meV_per_atom": 0, "magnetic_order": "antiferromagnetic"}, "notes_on_the_results": {"notes": ["The basins leave out 2% of the cell, where the density is under 0.001 electrons per bohr³."]}, "run_times": {"this_property": ["Our DFT code, r²SCAN+U single point with Bader charges (24 atoms, 90 k-points, spin-polarised): 44 s on 16 vCPUs (AMD EPYC)."]}}